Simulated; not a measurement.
{"formula": "Na4BiNp3S8", "space_group": "R-3m", "property": "effective masses", "method": {"name": "r²SCAN without spin–orbit coupling or phonons, as the bare bands' conductivity masses, averaged over each edge's carriers at 300 K", "program": "The DFT code and BoltzTraP2 26.3.1", "known_error": "We have no test on magnets or on f bands, whose masses depend strongly on the functional."}, "notes": ["A carrier's mass is the harmonic mean over directions.", "The distance to the next band is the least at one k-point, among the states within 0.1 eV of the edge.", "A density-of-states mass is that of one band with both spins which would hold as many carriers.", "Spin–orbit coupling splits a degenerate valence top, and can make the holes' density-of-states mass lighter.", "The moments are held in their order, which a real crystal may have lost at 300 K. Another order, even of nearly the same energy, can halve or double a heavy mass.", "Values are capped at 50 mₑ. A heavier mass is only rough, and the interpolation's noise can make it far too light.", "The calculated cell is nearly 4 copies of a smaller one. That folds the bands, so the next band can be the same one, brought from another wavevector.", "In reality an actinide's 5f bands are much changed by spin–orbit coupling and by correlation, which are left out, so the figures for any edge that is made of them are only a rough guide.", "The remaining notes are on the crystal's structure and ground state.", "A partly filled 5f shell has several states in r²SCAN, and a calculation can end in one that is up to 0.1 eV per atom above the lowest, with another gap and another ranking of the magnetic orders.", "The ground state's moments on neptunium are the spins alone, without the orbital moments that spin–orbit coupling brings. The real moments on neptunium, and their order, may be quite different, or they may vanish.", "r²SCAN puts the filled 5f levels of neptunium too high and the empty ones too low, so the real gap may be much wider than r²SCAN's.", "The ground state's two gaps alone don't show whether spin–orbit coupling has inverted the bands.", "With spin–orbit coupling a gap in r²SCAN is usually too narrow, unless the bands are inverted, so it needn't be nearer the real one than the gap without.", "r²SCAN can choose the wrong magnetic order, or give one to a crystal that really has none."], "caution": "Some of these results are doubtful; see the notes after them.", "structure": {"cell": {"a": 8.183, "c": 19.946}, "sites": [["Na", "3a", 0, 0, 0], ["Na", "9e", 0.5, 0, 0], ["Bi", "3b", 0, 0, 0.5], ["Np", "9d", 0.5, 0, 0.5], ["S", "6c", 0, 0, 0.2443], ["S", "18h", 0.1659, 0.8341, 0.0882]], "relaxed_in": "r²SCAN", "starting_structure": "a calculated one from the Alexandria database"}, "values": {"electron_mass_mₑ": 0.84, "electron_masses_by_direction_mₑ": {"in the ab plane": 0.77, "along c": 1.0}, "electron_density_of_states_mass_mₑ": 1.0, "effective_density_of_conduction_states_at_300_K_per_cm3": 2.7e+19, "distance_to_the_next_conduction_band_of_its_spin_eV": 0.0, "distance_to_the_conduction_bottom_of_the_other_spin_eV": 0.13, "hole_mass_mₑ": 1.8, "hole_masses_by_direction_mₑ": {"in the ab plane": 1.2, "along c": "over 50"}, "hole_density_of_states_mass_mₑ": 4.4, "effective_density_of_valence_states_at_300_K_per_cm3": 2.3e+20, "distance_to_the_next_valence_band_of_its_spin_eV": 0.0, "distance_to_the_valence_top_of_the_other_spin_eV": 1.87}, "ground_state": {"method": "r²SCAN", "program": "dft", "energy_above_hull_meV_per_atom": 4, "magnetic_order": "ferromagnetic", "kind_of_order_is_decided_in_this_method": false}, "notes_on_the_results": {"notes": ["Spin–orbit coupling, which is left out, takes much of r²SCAN's gap, so the real masses may be far from these, and even several times lighter.", "Two bands of one spin meet at the conduction bottom, to within 5 meV.", "Holes: 1.22 mₑ in the ab plane and 350 along c, with a harmonic mean of 1.82. Their density-of-states mass, that of one band with both spins which would hold as many carriers as all their valleys do, is 4.43 mₑ. Two bands of one spin meet at the edge, to within 5 meV. The other spin's edge lies about 1.87 eV lower.", "The gap of these bands, 0.85 eV, is well under HSE06's, 1.65, so their edges may be other states than the real ones, or have other shapes.", "The remaining notes are on the crystal's structure and ground state.", "The magnetic order is undecided, since the lowest states are too close to rank with confidence.", "The gap depends on the order: in r²SCAN and on the same k-points, another state, with opposed spins and no net moment, has a gap that is 0.15 eV wider."]}, "run_times": {"this_property": ["r²SCAN single point with band energies, 7 runs (16 atoms, 128 k-points, spin-polarised): from 80 s (bands at 19 k-points) to 4.6 min (bands at 320 k-points) on 16 vCPUs (Intel Xeon), summing to 19 min.", "BoltzTraP2, band interpolation and Boltzmann transport (16 atoms, 12 bands, 461 irreducible k-points): 15 s on 4 vCPUs (AMD EPYC).", "Together these used 5.0 vCPU-hours."]}}